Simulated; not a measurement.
{"formula": "Ba3Lu4O9", "space_group": "R3", "property": "point defect", "of": {"defect": "interstitial O"}, "method": {"name": "r²SCAN supercell at one k-point, searched from several starting structures in PBEsol, corrected for its size, and set against HSE06's band edges", "program": "VASP 6.6.1, with our DFT code for the band edges and the permittivity, and pydefect 0.10.1 for the correction", "known_error": "This sort of defect wasn't checked systematically, but donors' levels deeper than 0.1 eV were 0.4 eV from measured ones on average, and anion vacancies' 0.6 eV; formation energies were 0.5 eV off for Schottky and Frenkel pairs, nearly all in halides, and a like calculation of neutral oxygen vacancies was 0.8 eV off."}, "notes": ["Charges from +2 to −2 were calculated, in a supercell of 64 atoms whose images lie 10.8 Å apart. There, at one mean-value k-point, away from Γ, VASP relaxed 53 defect structures with PBEsol, and then, with r²SCAN, the best at each charge that the defect held. A relaxation stops, often at its first step in the second functional, once it is predicted to gain under 4 meV more in the first or 8 meV in the second, and that gain is counted. One that runs out of steps may have up to 50 meV left. The size correction (after Kumagai and Oba) uses a static permittivity of 19 to 45 by axis.", "Each charge's spin was chosen at a k-point that splits degenerate levels, and in PBEsol unless another came close there, so a higher one may be the true one. Only its likeliest places were calculated, so a lower one may have been missed. Only the nearest neighbours are listed, so longer bonds may be left out.", "The remaining notes are on the crystal's structure and ground state.", "The gap in r²SCAN is typically 20 to 30% too narrow, by our tests."], "caution": "Some of these results are doubtful; see the notes after them.", "structure": {"cell": {"a": 5.999, "c": 24.866}, "sites": [["Ba", "3a", 0, 0, 0], ["Ba", "3a", 0, 0, 0.1617], ["Ba", "3a", 0, 0, 0.5829], ["Lu", "3a", 0, 0, 0.2987], ["Lu", "3a", 0, 0, 0.4233], ["Lu", "3a", 0, 0, 0.7373], ["Lu", "3a", 0, 0, 0.8623], ["O", "9b", 0.0009, 0.5412, 0.5808], ["O", "9b", 0.0137, 0.443, 0.0247], ["O", "9b", 0.1134, 0.7646, 0.4683]], "relaxed_in": "r²SCAN", "starting_structure": "a calculated one from the Materials Project"}, "values": {"stable_charges": null, "transition_levels": null, "formation_energy_with_fermi_level_at_valence_band_top_eV": null, "formation_energy_with_fermi_level_in_mid_gap_eV": null}, "ground_state": {"method": "r²SCAN", "program": "our DFT code", "energy_above_hull_meV_per_atom": 0, "magnetic_order": "none"}, "notes_on_the_results": {"notes": ["The band edges are HSE06's, by our DFT code, 5.0 eV apart. Aligned by the mean electrostatic potential, HSE06's valence-band top lies 0.93 eV below r²SCAN's, and its conduction-band bottom 0.14 eV above r²SCAN's, whose gap is 3.92 eV with the supercell's settings. Unless it is said below, a deep level stays put while those edges move, so its depth changes by that edge's shift.", "The defect's levels aren't settled, since r²SCAN puts Lu's 4f levels so high that they make much of the valence-band top, and would take a hole that belongs elsewhere.", "What follows is what came out all the same, and none of it is settled. As the Fermi level rises through the gap, the defect's charge goes from +2 to 0, then −1, then −2. (+2/0) lies 0.17 eV above the valence-band top and 4.83 eV below the conduction-band bottom. It takes more than one electron at once (negative U), and there the charge +1 lies 0.35 eV higher. (0/−1) lies 1.78 eV above the valence-band top and 3.21 eV below the conduction-band bottom. (−1/−2) lies 1.86 eV above the valence-band top and 3.13 eV below the conduction-band bottom.", "At a charge of −2, it has 2 Lu at 2.23 Å, 2 Ba at 2.45 Å and 2 O at 2.70 Å, and one O atom has moved 0.9 Å away from it. At a charge of −1, with one unpaired electron and 89% of the atoms' spin on two O, it has 2 O at 2.21 to 2.68 Å, 2 Lu at 2.29 Å and 2 Ba at 2.50 to 2.54 Å. At a charge of 0, it has 1 O at 1.49 Å. At a charge of +2, it has 2 O at 1.48 Å, and one O atom has moved 0.8 Å towards it.", "Formation energy, not settled: 0.10 eV with the Fermi level in mid-gap (1.11 eV at the valence-band top and −4.90 eV at the conduction-band bottom), under the conditions of growth that favour the defect most, with a chemical potential, counted from the element at 0 K, of −1.10 eV for O, in equilibrium with O₂ gas at 1000 K and 1 bar. Under the conditions that favour it least, it costs 4.62 eV more. Where the energy is below zero, the defect would form until it had moved the Fermi level.", "At a charge of −1 the defect can capture an electron from the conduction-band bottom, which frees 3.13 eV. Its luminescence isn't settled, since its levels aren't, so these numbers are only for information. The atoms then move, by 6.2 amu^½ Å in mass-weighted distance, and give 1.44 eV to phonons, so the emission peaks at 1.69 eV. Of that relaxation, 0.40 eV is the correction for the cell's size, mostly for the ions' polarisation beyond it. The motion and its forces are only those within the cell. By the forces that set off that motion, the phonons' mean energy is 56 meV, and so the Huang–Rhys factor is 26. That makes the band 0.67 eV wide at half its height in the cold, and 0.75 eV at 300 K. The two states' parabolas cross 0.49 eV up, which is the classical barrier to capture without light. Any error in HSE06's gap passes into these energies.", "At a charge of −2 at least one starting structure didn't settle, or rearranged the whole cell, and is left out. That near the valence-band top, and at so high a charge, (+2/0) may not lie in the gap at all, given the error of the correction for the cell's size. (+2/0) lies inside r²SCAN's own valence band, and is in the gap only if it really stays put while that edge moves to HSE06's."]}, "run_times": {"this_property": ["Our DFT code, r²SCAN single point (16 atoms, 49 k-points): 20 s on 4 vCPUs (Intel Xeon Platinum 8124M).", "Our DFT code, HSE06 single point with band energies (16 atoms, 25 k-points, bands at 5 k-points): 68 s on 16 vCPUs (AMD EPYC).", "Our DFT code, r²SCAN single point with band energies (16 atoms, 81 k-points, bands at 4 k-points): 38 s on 4 vCPUs (Intel Xeon Platinum 8175M).", "Our DFT code, r²SCAN DFPT Γ-point phonons, permittivity and Born charges with their ground state (16 atoms, 49 k-points, further k-points of its own for the field's response): 44 s on 16 vCPUs (AMD EPYC).", "pydefect, finite-size charge corrections, 43 runs: 2 to 3 s each on 4 vCPUs, summing to 89 s.", "Its runs, timed or not, include those on the perfect crystal, and any on an element, but not those behind its hull of competing phases."]}}